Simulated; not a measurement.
{"formula": "InSnF4", "space_group": "P-1", "property": "lattice thermal conductivity", "of": {"temperature_K": 300}, "method": {"name": "harmonic phonons by finite displacements in r²SCAN", "program": "Our DFT code for the forces and phonopy 4.13 for the interpolation, with our own scripts for the force constants and sums", "known_error": "In our tests of r²SCAN, 11 of 136 crystals with a measured structure had an imaginary mode, and in 7 crystals whose lowest mode was at 20i to 73i cm⁻¹, VASP's lay within 9 cm⁻¹ of it."}, "notes": ["Wavevectors q are in the reciprocal axes of the conventional cell.", "The values leave out spin–orbit coupling.", "The remaining notes are on the crystal's structure and ground state.", "The gap of a halide in r²SCAN is typically 25 to 35% too narrow, by our tests."], "caution": "Some of these results are doubtful; see the notes after them.", "structure": {"cell": {"a": 5.456, "b": 6.202, "c": 7.318, "alpha": 108.04, "beta": 109.9, "gamma": 89.62}, "sites": [["In", "2i", 0.2447, 0.7127, 0.499], ["Sn", "1a", 0, 0, 0], ["Sn", "1e", 0.5, 0.5, 0], ["F", "2i", 0.023, 0.9467, 0.7265], ["F", "2i", 0.1803, 0.4693, 0.6807], ["F", "2i", 0.1921, 0.3083, 0.0917], ["F", "2i", 0.3374, 0.8709, 0.0871]], "relaxed_in": "r²SCAN", "starting_structure": "a calculated one from the Alexandria database"}, "values": {"conductivity_W_per_m_K": null}, "ground_state": {"method": "r²SCAN", "program": "our DFT code", "energy_above_hull_meV_per_atom": 139, "magnetic_order": "none"}, "notes_on_the_results": {"notes": ["No conductivity was calculated, since the Boltzmann equation needs every phonon to be real.", "There are imaginary modes at 8 of the 8 wavevectors that were calculated. The lowest calculated mode is 79i cm⁻¹ at q = (0, 1/2, 0). It has 95% of its kinetic energy on F. F moves furthest. So the crystal would distort at 0 K, unless zero-point motion prevents it. Heat can make such a structure stable, which harmonic phonons can't show."]}, "run_times": {"this_property": ["Our DFT code, r²SCAN single point, 180 runs: from 7 s (12 atoms, 128 k-points) to 42 s (24 atoms, 64 k-points) on 16 vCPUs, summing to 73 min.", "Our DFT code, r²SCAN DFPT permittivity and Born charges with their ground state (12 atoms, 80 k-points, further k-points of its own for the field's response): 65 s on 16 vCPUs (Intel Xeon).", "phonopy, phonon spectrum and thermal properties from given force constants (12 atoms): 4 s on 4 vCPUs (AMD EPYC).", "phonopy, phonon density of states from given force constants (12 atoms): 2 s on 4 vCPUs (AMD EPYC).", "Together these used 20 vCPU-hours."]}}